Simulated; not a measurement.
{"formula": "AmTiSiO5", "space_group": "Cc", "property": "magnetic ground state among collinear orders", "method": {"name": "r²SCAN+U (U = 1.4 eV on Ti)", "program": "dft", "known_error": "On oxides and halides with a U in our tests, it told rightly whether a magnet has a net moment or is an antiferromagnet in 158 of 184, missed measured ordered moments by 0.3 μB on average, and gave an order to 10 of 11 that really have none."}, "notes": ["The moments are spins alone, and a site's is that within a sphere whose radius is about 0.4 of its atom's shortest bond.", "The values with spin–orbit coupling rest on a further run, with no atom moved and the spins started along c. All the others leave it out.", "Nearly all the compounds of Am from which the hull is built are copies of like elements' compounds, so a missing competing phase is likelier than usual.", "A partly filled 5f shell has several states in r²SCAN, and a calculation can end in one that is up to 0.1 eV per atom above the lowest, with another gap and another ranking of the magnetic orders. An order of the 5f electrons can distort a crystal far more here than it really does: in our tests it strained a cubic one by 3.5%. In our tests against measurement, r²SCAN bound trivalent americium too weakly, by about 0.8 eV for each Am atom, and tetravalent by 0.4. So it can make americium divalent where it really isn't.", "The moments on americium are the spins alone, without the orbital moment. In trivalent americium, the usual kind, the orbital moment cancels the spin, so americium may really have no moment.", "r²SCAN puts the filled 5f levels of americium too high and the empty ones too low, so the real gap may be much wider than r²SCAN's, as it was by 1.5 to 2 eV in our tests of three dioxides."], "caution": "Some of these results are doubtful; see the notes after them.", "values": {"magnetic_order": "antiferromagnetic", "kind_of_order_is_decided_in_this_method": false, "net_moment_μB_per_formula_unit": 0.0, "site_moments_μB": {"Am": [5.66, -5.66], "Ti": [0.46, -0.46]}, "with_spin_orbit": {"sizes_of_spin_moments_μB": {"Am": 5.43, "Ti": 0.51}}, "without_it_on_the_same_k_points": {"sizes_of_spin_moments_μB": {"Am": 5.66, "Ti": 0.46}}}, "structure": {"cell": {"a": 6.664, "b": 9.005, "c": 7.039, "beta": 112.85}, "sites": [["Am", "4a", 0, 0.1643, 0], ["Ti", "4a", 0.0087, 0.4963, 0.2729], ["Si", "4a", 0.0063, 0.1819, 0.5217], ["O", "4a", 0.0084, 0.4233, 0.0219], ["O", "4a", 0.1086, 0.2826, 0.3888], ["O", "4a", 0.1819, 0.0719, 0.6897], ["O", "4a", 0.3277, 0.4311, 0.8605], ["O", "4a", 0.4002, 0.2122, 0.1479]], "relaxed_in": "r²SCAN+U (U = 1.4 eV on Ti)", "starting_structure": "a guess, made by putting other elements into another crystal's structure, with its cell estimated from like compounds, by learned potentials and a fit to DFT's volumes"}, "ground_state": {"method": "r²SCAN+U", "program": "dft", "energy_above_hull_meV_per_atom": 0}, "notes_on_the_results": {"notes": ["By their coarse meshes of k-points, the list's energies can be several meV off.", "The crystal's relaxation began in space group C2/c with 16 atoms in the primitive cell, and didn't keep that symmetry.", "The magnetic order is undecided, since the lowest states are too close to rank with confidence. One of them has a net moment of 7.0 μB per formula unit, and the values are for another. Spins are parallel out to 3.46 Å, and opposed in all of the Ti–Ti pairs at 3.52 Å and in all of the Am–Ti pairs at 3.52 Å. The spins form (001) layers 1.5 to 1.8 Å apart, two up and two down.", "This is the lowest state found from 12 collinear starts. The list's distances and energies, per Am or Ti atom, are from rougher runs with fewer k-points, on the structure to which parallel spins first relaxed. With the two compared states relaxed and with the full k-points, this state lies 0.6 meV per Am or Ti atom below parallel spins. The gap depends on the order: in r²SCAN+U and on the same k-points, another state, with a net moment of 7.0 μB per formula unit, has a gap that is 0.16 eV narrower. The list leaves out further states, from +6.4 up. In the list, the states at 0, +3.7, +5.7 and +50 are metals.", "Parallel spins gain 12.9 meV per Am or Ti atom by a distortion that changes the crystal's symmetry, to which an opposed order led, and the comparison allows for that. Much of that gain may come from another filling of the f orbitals, and not from the atoms' moves.", "The electrons with a U may settle in several states, and this is the lowest that a search found in this cell."]}}